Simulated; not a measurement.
{"formula": "InGaS3", "space_group": "Cmc2_1", "property": "point defect", "of": {"defect": "In vacancy"}, "method": {"name": "r²SCAN+rVV10 supercell at one k-point, searched from several starting structures in PBEsol, corrected for its size, and set against HSE06's band edges", "program": "VASP 6.6.1, with our DFT code for the band edges and the permittivity, and pydefect 0.10.1 for the correction", "known_error": "This sort of defect wasn't checked systematically, but donors' levels deeper than 0.1 eV were 0.4 eV from measured ones on average, and anion vacancies' 0.6 eV, and localised holes were up to 0.8 eV too deep; formation energies were 0.5 eV off for Schottky and Frenkel pairs, nearly all in halides, and a like calculation of neutral oxygen vacancies was 0.8 eV off."}, "notes": ["Charges from +3 to −3 were calculated, in a supercell of 50 atoms whose images lie 9.7 Å apart. There, at one mean-value k-point, away from Γ, VASP relaxed 54 defect structures with PBEsol, and then, with r²SCAN+rVV10, the best at each charge that the defect held. A relaxation stops, often at its first step in the second functional, once it is predicted to gain under 4 meV more in the first or 8 meV in the second, and that gain is counted. One that runs out of steps may have up to 50 meV left. The size correction (after Kumagai and Oba) uses a static permittivity of 6.7 to 12.6 by axis.", "The remaining notes are on the crystal's structure and ground state.", "The gap in r²SCAN+rVV10 is typically 20 to 30% too narrow, by our tests."], "caution": "Some of these results are doubtful; see the notes after them.", "structure": {"cell": {"a": 3.763, "b": 19.235, "c": 6.157}, "sites": [["In", "4a", 0, 0.1667, 0], ["Ga", "4a", 0, 0.3856, 0.0555], ["S", "4a", 0, 0.0646, 0.7064], ["S", "4a", 0, 0.2797, 0.2402], ["S", "4a", 0, 0.3969, 0.6948]], "relaxed_in": "r²SCAN+rVV10", "starting_structure": "a calculated one from the Materials Project"}, "values": {"host_band_gap_eV": 2.77, "stable_charges": [3, 2, 1, -1, -2, -3], "further_charges_may_be_stable": true, "transition_levels": [{"charges": "+3/+2", "above_valence_band_eV": 0.23, "below_conduction_band_eV": 2.54}, {"charges": "+2/+1", "above_valence_band_eV": 0.35, "below_conduction_band_eV": 2.42}, {"charges": "+1/-1", "above_valence_band_eV": 1.32, "below_conduction_band_eV": 1.45}, {"charges": "-1/-2", "above_valence_band_eV": null, "below_conduction_band_eV": null}, {"charges": "-2/-3", "above_valence_band_eV": 1.89, "below_conduction_band_eV": 0.88, "kind": "hole localised at the defect"}], "formation_energy_with_fermi_level_at_valence_band_top_eV": {"+3": 0.44, "+2": 0.67, "+1": 1.02, "0": 2.59, "-1": 3.67, "-2": 5.25, "-3": 7.13}, "formation_energy_with_fermi_level_in_mid_gap_eV": 2.28, "growth_for_these_energies": {"favours_the_defect": "most", "chemical_potentials_from_elements_at_0_K_eV": {"In": -1.98}, "in_equilibrium_with": ["elemental S", "solid Ga₂S₃ from the Materials Project"]}, "opposite_growth": {"chemical_potentials_from_elements_at_0_K_eV": {"In": -0.36}, "in_equilibrium_with": ["solid GaS from the Materials Project", "solid InS from the Materials Project"], "adds_to_formation_energy_eV": 1.62}, "unpaired_electrons": {"+3": 0, "+2": 1, "+1": 0, "-1": 0, "-2": 1, "-3": 0}, "capture_of_a_carrier": {"charge_before": 0, "captures": "hole", "zero_phonon_line_eV": 1.56, "relaxation_energy_eV": 1.4, "mean_phonon_energy_meV": null, "huang_rhys_factor": null, "classical_barrier_to_nonradiative_capture_eV": null, "emission_peak_if_radiative_eV": null, "emission_width_at_300_K_eV": null}}, "ground_state": {"method": "r²SCAN+rVV10", "program": "our DFT code", "energy_above_hull_meV_per_atom": 0, "magnetic_order": "none"}, "notes_on_the_results": {"notes": ["Aligned by the mean electrostatic potential, HSE06's valence-band top lies 0.38 eV below r²SCAN+rVV10's, and its conduction-band bottom 0.14 eV above r²SCAN+rVV10's, whose gap is 2.26 eV with the supercell's settings. Unless it is said below, a deep level stays put while those edges move, so its depth changes by that edge's shift.", "The level (+1/−1) takes more than one electron at once (negative U), and there the charge 0 lies 0.24 eV higher. The level (−1/−2) isn't settled, since if the localised hole comes out too deep, it comes out too near the valence band. The crossing (−1/−3) doesn't depend on that, and lies 1.73 eV above the valence-band top. At the level (−2/−3) the hole is localised on a pair of S that were 3.42 Å apart. Its energy is taken from the orbital that it empties, in the distorted cell with that orbital filled, since r²SCAN would spread it out, and moves with the valence-band top from r²SCAN to HSE06.", "At a charge of −3, its 6 nearest S (at first 2.54 to 2.68 Å away) move by up to 0.3 Å outwards and 0.2 Å inwards. At a charge of −1, its 6 nearest S (at first 2.54 to 2.68 Å away) move by up to 0.3 Å outwards and 0.5 Å inwards, and two S have formed a bond of 2.11 Å. At a charge of +1, one S atom nearby moves 2.1 Å towards the site, and then has 2 S at 2.07 Å. At a charge of +2, with one unpaired electron and 69% of the atoms' spin on one S, one S atom nearby moves 2.0 Å towards the site, and then has 2 S at 2.07 Å. At a charge of +3, one S atom nearby moves 3.1 Å, into the empty site, and then has 3 S at 2.12 to 2.16 Å. At a charge of −2 the defect has the localised hole. It is shared by two S, which close from 3.42 to 3.28 Å and hold 48% and 29% of its orbital.", "At a charge of 0 the defect can capture a hole from the valence-band top, which frees 1.56 eV. The atoms then rearrange, by 16.4 amu^½ Å in mass-weighted distance, and give 1.40 eV to phonons, so the emission peaks at 0.16 eV. Of that relaxation, 0.16 eV is the correction for the cell's size, mostly for the ions' polarisation beyond it. The motion and its forces are only those within the cell. An atom moves by 1.5 Å or more, so that distance is too long if a like site lies nearer. By the forces that set off that motion, the phonons' mean energy is 8 meV, and so the Huang–Rhys factor is 187. That makes the band 0.24 eV wide at half its height in the cold, and 0.64 eV at 300 K. The two states' parabolas cross 0.00 eV up, which is the classical barrier to capture without light. Any error in HSE06's gap passes into these energies. This capture is at the level (+1/0), 1.56 eV above the valence-band top and 1.21 eV below the conduction-band bottom. That isn't among the levels above, since the state at a charge of 0 misses being stable by 0.24 eV where it comes nearest. In that state, with one unpaired electron and 69% of the atoms' spin on two S, one S atom nearby moves 1.2 Å towards the site, and then has 1 S at 2.00 Å and 1 Ga at 2.38 Å, while one other S atom moves 0.8 Å. One pair of parabolas doesn't describe so long a move, so the phonons' energy, the Huang–Rhys factor and the barrier can't be trusted. By these energies so much of what the capture frees goes to phonons that it would hardly give light, so its peak and width are only for information. In our tests in GaN, this method's emission peaks were 0.15 to 0.9 eV too low.", "At a charge of −1 or above, the vacancy's holes can bond the anions around it in many ways. So further starting structures brought those anions together, or moved one towards the empty site. The most promising new structures, if any, were also relaxed in r²SCAN+rVV10, and count where it finds them clearly lower. A still lower one isn't ruled out. That near the valence-band top, and at so high a charge, (+3/+2) may not lie in the gap at all, given the error of the correction for the cell's size.", "With the Fermi level at the valence-band top, Ga on In's site and a distant vacancy of Ga together cost 0.9 eV less, so there this vacancy may turn into such a pair.", "These numbers aren't settled, and are only for information. Counted from the valence-band top, the runs put the level (−1/−2) at 1.58 eV.", "With the Fermi level less than 0.39 eV below the conduction-band bottom its energy is below zero, so it would form until it had pushed the Fermi level back.", "The size correction reaches 2.3 eV, so the energy at a charge of −3 is less sure. The level (+3/+2) lies inside r²SCAN's own valence band, and would leave the gap if it moved with that edge to HSE06's. The level (+2/+1) lies inside r²SCAN's own valence band, and would leave the gap if it moved with that edge to HSE06's. The charges +2 and −2 are stable by 0.16 eV at most, which is within this method's error, so they may not all be stable. At a charge of +3 it has in effect become S on In's site beside a vacancy of S. No barrier to that change was calculated, so a plain vacancy may persist, with other levels. Only the nearest neighbours are listed, so longer bonds may be left out. HSE06 often makes so wide a gap too narrow, by a few tenths of an eV or, in the widest, by over 2 eV, so levels may lie further from one edge or both than is given, and one just inside the true gap may be missed. The edges' error also passes into the formation energies of charged states, and of those with a shallow or localised carrier."]}, "run_times": {"this_property": ["Our DFT code, r²SCAN single point, 2 runs (10 atoms): 9 s (40 k-points) and 22 s (200 k-points) on 4 vCPUs (AMD EPYC).", "Our DFT code, r²SCAN single point with band energies, 3 runs (10 atoms): from 12 s (40 k-points, bands at 14 k-points) to 25 s (40 k-points, bands at 63 k-points) on 4 vCPUs (AMD EPYC), summing to 50 s.", "Our DFT code, HSE06 single point with band energies (10 atoms, 48 k-points, bands at 4 k-points): 66 s on 16 vCPUs (AMD EPYC).", "Our DFT code, r²SCAN DFPT Γ-point phonons, permittivity and Born charges with their ground state (10 atoms, 60 k-points, further k-points of its own for the field's response): 38 s on 16 vCPUs (AMD EPYC).", "pydefect, finite-size charge corrections, 71 runs: 2 to 5 s each on 4 vCPUs (AMD EPYC), summing to 3.0 min.", "Its runs, timed or not, include those on the perfect crystal, and any on an element, but not those behind its hull of competing phases."]}}